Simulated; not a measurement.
{"property": "capture of carriers at a defect's level", "host": "zinc-blende GaP", "formula": "GaP", "space_group": "F-43m", "defect": "a vacancy of P", "symbol": "v_P", "level": "(0/-1)", "series": ["Capture at the levels of v_P in zinc-blende GaP", "Capture at the (0/-1) level of v_P in zinc-blende GaP, alone and with a neighbouring defect", "Capture at the (0/-1) level of defects on a site of P in zinc-blende GaP", "Capture at the (0/-1) level of a vacancy on an anion's site, in several hosts"], "method": "Every value is calculated by DFT, and not measured, in our plane-wave PAW DFT code. Each is under its method's name: the screened hybrid HSE06; DD-r²SCAN, which is r²SCAN with a share of 1/ε∞ = 0.107 of unscreened exact exchange; the middle-range hybrid HISS; or plain r²SCAN, whose gap is too narrow. The cell has 216 sites, on r²SCAN's lattice, with one mean-value k-point and smooth cutoffs centred on 300 eV (HSE06 and HISS) and 360 eV (DD-r²SCAN and r²SCAN). Each charge's start came from a search of many sites, shapes and spins in r²SCAN and HSE06, on an earlier build. HSE06 relaxed those starts. To find two states that a downhill path joins, one charge's structure is then given the other charge and relaxed. Each method relaxed both states at those spins, and followed each along the line through the minima, with closed shells kept unpolarised. Lower electronic states were searched for at both minima's structures, and not at the other points. The points take a looser SCF tolerance than the default, which moved a test's energy by under 0.2 meV. Where the carrier leaves its orbital on the defect, the difference of the two curves is extended as a straight line. Levels have Kumagai and Oba's correction (Phys. Rev. B 89, 195205), and count from that method's own band edges. The ions beyond the cell are added, as a second vibration that a point charge displaces, to the relaxation energies, Huang–Rhys factors, light, barriers and cross-sections. Cross-sections follow Alkauskas, Yan and Van de Walle (Phys. Rev. B 90, 075202), on each method's anharmonic curves. All take HSE06's electron–phonon coupling with the bands within 26 meV of the edge, uncorrected for the cell's charge, and a point charge's Sommerfeld factor at HSE06's harmonic mean mass. That analysis is by our own code. There is no spin–orbit coupling, dispersion term, vibrational entropy or narrowing of the gap by vibrations.", "lab_check": {"result": "This kind missed most of the marks that were set before it was compared with measurements. Only its levels passed. The figures are HSE06's, mostly for Si, Ge and GaN, and no gate oxide or silicon nitride was checked.", "levels": "Passed in HSE06 and DD-r²SCAN, and missed in the other two. 55 of 57 were found, and missed by 0.13 eV on average (10% of the gap), and by up to 0.67. DD-r²SCAN's missed by 0.13, HISS's by 0.18 and r²SCAN's by 0.28. Differences within a host missed by 0.14 eV, which is 90% of their mean size, though those over 0.2 eV had the right sign in 93% of pairs. The only three in oxides (Ga₂O₃ and ZnO) were all about 0.4 eV too shallow (34 to 71% of their depth). HSE06's gaps of GaN and AlN are 8% too narrow, and the other hybrids' 5 to 16% too wide. Oxides' gaps may be further off.", "relaxation_energies": "Missed. 20 were too large by 0.17 eV on average (53% of the measured mean), as an offset and not a factor, and the other hybrids' were larger still. In GaN about 0.07 eV of that comes from how the measured ones are defined. Changes within a host were good to 28%, and those over 0.1 eV had the right sign in 96% of pairs. Ten phonon energies were 37% too low, largely as they leave out the ions beyond the cell.", "light": "Missed. All 16 energies were too low, by 0.45 eV on average (17%; DD-r²SCAN's missed by 12% and HISS's by 11%) and by up to 1.3 in ZnO, though changes over 0.2 eV within a host all had the right sign. Ten widths in GaN were within 11% on average, but their order was unreliable.", "cross_sections": "Missed badly. 30 of 44 got a value. The 16 that release under three times their relaxation energy were off by a median factor of 10, and by up to 10⁵. The other 14 were off by a median factor of about 6,000, and by up to 10¹⁰ or more, nearly all too low, as were all 7 at attractive centres.", "barriers": "Missed. The cross-sections' own had a value for only 11, which missed by 0.02 eV on average, or as much as their size. Of the 16 classical barriers on the curves, 8 were under 0.1 eV, and the rest were 0.12 to 2.3 eV. So a high barrier or a small cross-section here doesn't show that the real capture is slow."}, "known_error": "A random sample, of 69 levels of 25 defects, was repeated in HSE06 in a cell about twice as large, at one k-point. In gaps over 2 eV the levels moved by 0.3% of the gap on average, the relaxation energies by 1.5% of their mean and the barriers by 5% of theirs. In narrower gaps those were 1.3%, 7% and 27%, the last mostly in a few cases. Cross-sections typically moved under twofold, but at worst by over 10⁵ (in Ge). By the later, fuller set of those repeats, about one in nine distances between the minima, and one in seven Huang–Rhys factors, moved by 10% or more. Searching 26 crossings in all coordinates changed their barriers by about 20% of their mean, and lowered 5 by over 0.1 eV. In a small cell, VASP's HSE06 repeated 172 sums of the two relaxation energies to 0.3% of their mean in the wider gaps, and to 0.5% in the narrower. In one more it ended in another electronic state, and was 55% higher. A barrier that rests on an extended curve is rough. Searching 61 defects again, with three times the random moves, found a lower state at 7 of their 183 stable charges (4%).", "definitions": "Q is the mass-weighted distance along the straight line from the higher charge's minimum (x = 0) to the lower's (x = 1). A charge's relaxation energy is its energy at the other's structure above its own minimum. Its phonon energy is from the cell's curvature along Q about that minimum, and its Huang–Rhys factor counts the phonons in its relaxation. A barrier on the curves is the least classical energy at which the two states meet, with the carrier at its band's edge. Tunnelling or a crossing off the line can make a real activation energy far lower, and a repulsive centre's field adds to it. Marcus's is (released − λ)²/4λ, for the mean relaxation energy λ, where the two are within twofold. A capture is inverted if it releases more than the final charge's relaxation energy. Light's energies are vertical ones, between the level and that band's edge. They're given where they lie in the gap and both charges keep the carrier on the defect, and don't show that it glows. A width is at half height, for a Gaussian. It takes one vibration along the line for all those in the cell, and so is narrower than they would give wherever soft and stiff ones both take part. A cross-section is for direct capture by many phonons alone, into one final structure, and is the coefficient over √(3kT/m), with the density-of-states mass. It leaves out capture through excited or hydrogen-like states, other vibrations, Auger capture and light, so a real one can be far larger. The carrier is taken to be in its band, though many oxides trap holes by themselves. A host's atom between the sites, with an empty site beside it, has sometimes just swung aside by about 1 Å, with its bonds whole. A small v is a vacancy.", "notes_with_values_in_HSE06_unless_they_name_another_method": ["Some of these results are doubtful; see the notes after them."], "band_gap_eV": {"HSE06": 2.26, "DD-r²SCAN": 2.35, "HISS": 2.54, "r²SCAN": 1.85}, "level_above_valence_band_eV": {"HSE06": 1.0, "DD-r²SCAN": 1.11, "HISS": 1.37, "r²SCAN": 0.8}, "distance_between_the_minima_u½Å": {"HSE06": 5.1, "DD-r²SCAN": 8.81, "HISS": 8.91, "r²SCAN": 8.45}, "longest_move_of_an_atom_Å": {"HSE06": 0.28, "DD-r²SCAN": 0.79, "HISS": 0.8, "r²SCAN": 0.75}, "part_of_each_relaxation_energy_from_ions_beyond_the_cell_eV": 0.02, "states": [{"charge": 0, "net_spin_μB": 1, "structure_in_HSE06": "A 4-fold site of P is empty.", "relaxation_energy_eV": {"HSE06": 0.46, "DD-r²SCAN": 0.54, "HISS": 0.68, "r²SCAN": 0.44}, "phonon_energy_meV": {"HSE06": 11, "DD-r²SCAN": 10, "HISS": 11, "r²SCAN": 9}, "Huang_Rhys_factor": {"HSE06": 39.0, "DD-r²SCAN": 52.0, "HISS": 61.0, "r²SCAN": 46.0}}, {"charge": -1, "net_spin_μB": 0, "structure_in_HSE06": "A 4-fold site of P is empty. Of the host's other atoms, these have drawn together: Ga–Ga from 3.86 to 2.77 Å and Ga–Ga from 3.86 to 2.79 Å.", "relaxation_energy_eV": {"HSE06": 0.58, "DD-r²SCAN": 0.82, "HISS": 0.85, "r²SCAN": 0.75}, "phonon_energy_meV": {"HSE06": 16, "DD-r²SCAN": 16, "HISS": 16, "r²SCAN": 15}, "Huang_Rhys_factor": {"HSE06": 35.0, "DD-r²SCAN": 51.0, "HISS": 52.0, "r²SCAN": 48.0}}], "electron_capture": {"reaction": "v_P(0) + e⁻ → v_P(-1)", "centre": "neutral", "energy_released_eV": {"HSE06": 1.26, "DD-r²SCAN": 1.24, "HISS": 1.17, "r²SCAN": 1.05}, "barrier_rests_on_an_extended_curve_in": "HSE06 and r²SCAN", "barrier_on_the_curves_eV": {"r²SCAN": 0.08}, "Marcus's_barrier_eV": {"HSE06": 0.26, "DD-r²SCAN": 0.12, "HISS": 0.05, "r²SCAN": 0.09}, "emitted_light_eV": {"HSE06": 0.68, "DD-r²SCAN": 0.42, "HISS": 0.31, "r²SCAN": 0.3}, "its_width_at_0_K_eV": {"HSE06": 0.2, "DD-r²SCAN": 0.15, "HISS": 0.15, "r²SCAN": 0.15}, "absorbed_light_that_frees_the_carrier_eV": {"HSE06": 1.72, "DD-r²SCAN": 1.78, "HISS": 1.85, "r²SCAN": 1.49}, "direct_multiphonon_cross_section_at_300_K_cm²": {"HSE06": 4.5e-18}, "in_HSE06": {"coupling_eV_per_u½Å": 0.0033, "coupling_taken_at": "v_P(-1)", "Sommerfeld_factor_at_300_K": 1.0, "coefficient_at_300_K_cm³_per_s": 8.6e-11, "cross_section_cm²": {"150 K": 2.2e-20, "450 K": 3e-17}, "its_activation_energy_near_300_K_eV": 0.15}}, "hole_capture": {"reaction": "v_P(-1) + h⁺ → v_P(0)", "centre": "attractive", "energy_released_eV": {"HSE06": 1.0, "DD-r²SCAN": 1.11, "HISS": 1.37, "r²SCAN": 0.8}, "barrier_rests_on_an_extended_curve_in": "HSE06, DD-r²SCAN and r²SCAN", "Marcus's_barrier_eV": {"HSE06": 0.11, "DD-r²SCAN": 0.07, "HISS": 0.12, "r²SCAN": 0.02}, "emitted_light_eV": {"HSE06": 0.54, "DD-r²SCAN": 0.57, "HISS": 0.69, "r²SCAN": 0.36}, "its_width_at_0_K_eV": {"HSE06": 0.17, "DD-r²SCAN": 0.14, "HISS": 0.16, "r²SCAN": 0.13}, "absorbed_light_that_frees_the_carrier_eV": {"HSE06": 1.58, "DD-r²SCAN": 1.93, "HISS": 2.23, "r²SCAN": 1.55}, "doubts_on_the_cross_section": "An attractive centre often captures much faster through its hydrogen-like states.", "direct_multiphonon_cross_section_at_300_K_cm²": {"HSE06": 4.3e-17}, "in_HSE06": {"coupling_eV_per_u½Å": 0.013, "coupling_taken_at": "v_P(0)", "Sommerfeld_factor_at_300_K": 6.8, "coefficient_at_300_K_cm³_per_s": 6.1e-10, "cross_section_cm²": {"150 K": 2.1e-18, "450 K": 2.7e-16}, "its_activation_energy_near_300_K_eV": 0.12}}, "agreement_between_methods": {"the_level_lies": {"in the gap's lower half": "HSE06, DD-r²SCAN and r²SCAN", "in the gap's upper half": "HISS"}, "the_lower_barrier_on_the_curves_is": {"the electron's": "HSE06, DD-r²SCAN, HISS and r²SCAN"}, "the_electron's_capture_is": {"inverted": "HSE06, DD-r²SCAN, HISS and r²SCAN"}, "the_hole's_capture_is": {"inverted": "HSE06, DD-r²SCAN, HISS and r²SCAN"}, "range_of_λ_among_the_hybrids_as_percent_of_its_mean": 38}, "atoms_in_HSE06": {"orbital_that_takes_the_carrier": "By Löwdin's projections at x = 0.5 and one k-point, which can make like atoms differ, it has 14% on Ga4 (mostly p), 12% on Ga1 (mostly p), 12% on Ga3 (mostly p) and 11% on Ga2 (mostly p), and 6% on the half of the atoms that is furthest from the defect.", "bonds_and_near_distances_that_change_most_Å_from_0_to_-1": ["Ga4–Ga2 3.283 → 2.774", "Ga3–Ga1 3.271 → 2.785", "P4–Ga2 2.443 → 2.586", "Ga3–P2 2.447 → 2.579", "P1–Ga1 2.448 → 2.580", "P3–Ga4 2.451 → 2.580", "Ga4–Ga3 3.621 → 3.541", "Ga4–Ga1 3.617 → 3.541", "Ga3–Ga2 3.593 → 3.526"], "shortest_distances_between_a_vacancy's_neighbours_Å": ["Ga–Ga 3.28 → 2.77 (3.86 in the perfect crystal)", "Ga–Ga 3.27 → 2.79 (3.86 in the perfect crystal)", "Ga–Ga 3.59 → 3.53 (3.86 in the perfect crystal)", "Ga–Ga 3.59 → 3.53 (3.86 in the perfect crystal)", "Ga–Ga 3.62 → 3.54 (3.86 in the perfect crystal)", "Ga–Ga 3.62 → 3.54 (3.86 in the perfect crystal)"], "columns": "atom | place at x = 0, in Å from the defect's middle | move to x = 1, in Å | moments at x = 0 and 1, in μB | Bader charges likewise", "nearest_atoms": ["Ga2 | 1.37 1.16 -1.16 | 0.10 -0.18 0.18 | 0.09 0.00 | 0.71 0.67", "Ga4 | 1.39 -1.16 1.16 | 0.08 0.17 -0.17 | 0.17 0.00 | 0.68 0.66", "P1 | -0.04 2.60 2.60 | -0.04 -0.08 -0.08 | 0.00 0.00 | -0.95 -0.95", "P2 | -0.04 -2.60 -2.60 | -0.04 0.08 0.08 | 0.00 0.00 | -0.95 -0.95", "P3 | 0.04 -2.60 2.61 | 0.04 0.08 -0.08 | 0.00 0.00 | -0.95 -0.95", "P4 | 0.03 2.61 -2.61 | 0.05 -0.09 0.09 | 0.00 0.00 | -0.96 -0.95"]}, "curves_in_HSE06": {"columns": "x | Q in u½Å | the cell's energy in eV above its own minimum, of v_P(0) | of v_P(-1). Brackets mark a point that the curve leaves out, as one charge's electrons are changing their state there or before it, and a dash one that wasn't obtained.", "points": ["-2.50 | -12.74 | 2.621 | –", "-2.10 | -10.70 | 1.604 | –", "-1.42 | -7.25 | 0.557 | (1.887)", "-0.58 | -2.96 | 0.116 | 1.164", "0.00 | 0.00 | 0.000 | 0.553", "0.25 | 1.28 | 0.026 | 0.338", "0.50 | 2.55 | 0.105 | 0.164", "0.75 | 3.83 | 0.241 | 0.045", "1.00 | 5.10 | 0.440 | 0.000", "1.45 | 7.39 | (0.975) | 0.202", "1.75 | 8.91 | (1.526) | 0.654", "2.03 | 10.35 | – | 1.462", "2.28 | 11.66 | – | 2.674"]}, "host_crystal": {"primitive_cell_Å": ["2.7260 -2.7260 0.0000", "-2.7260 0.0000 -2.7260", "2.7260 2.7260 0.0000"], "supercell_matrix": [[-3, -6, -3], [-3, 0, 3], [-3, 0, -3]], "nearest_image_Å": 16.4, "means_over_directions_in_r²SCAN": {"optical_permittivity": 9.38, "static_permittivity": 11.4, "mean_longitudinal_optical_phonon_meV": 49}, "masses_of_one_band_and_valley_in_HSE06": {"electron": {"density_of_states": 0.38, "harmonic_mean": 0.3}, "hole": {"density_of_states": 0.66, "harmonic_mean": 0.23}}}, "notes_on_the_results": {"notes_with_values_in_HSE06_unless_they_name_another_method": ["v_P(0) is never the lowest charge (a negative U), by at least 0.16 eV: +1 and -1 are equal at 1.16 eV from the valence band's edge.", "In DD-r²SCAN, HISS and r²SCAN an atom ended over 0.25 Å from its start, so the values are for another structure than HSE06's.", "In DD-r²SCAN, HISS and r²SCAN an atom moves by over 0.6 Å, so one straight vibration describes the change only roughly.", "In HISS the carrier moves to other atoms on the way to the valence band, and the curves follow it. Its first orbital might give a lower barrier.", "In this host bonds that should be equal can come out slightly unequal. "]}, "run_times": ["HSE06 relaxation and search for lower electronic states in our DFT code, 3 runs (215 atoms): 21 to 34 s each on one H100.", "HSE06 in our DFT code: both charges' relaxations, the points of both curves, and the searches for lower electronic states (215 atoms): 254 s on one H100.", "HSE06 relaxation of the perfect supercell, and band edges in the primitive cell, in our DFT code (216 atoms): 12 s on one H100.", "HSE06 electron–phonon couplings with the band edges in our DFT code (215 atoms): 277 s on one H100.", "DD-r²SCAN in our DFT code: both charges' relaxations, the points of both curves, and the searches for lower electronic states (215 atoms): 378 s on one H100.", "DD-r²SCAN relaxation of the perfect supercell, and band edges in the primitive cell, in our DFT code (216 atoms): 23 s on one H200.", "HISS in our DFT code: both charges' relaxations, the points of both curves, and the searches for lower electronic states (215 atoms): 337 s on one H100.", "HISS relaxation of the perfect supercell, and band edges in the primitive cell, in our DFT code (216 atoms): 26 s on one H100.", "r²SCAN in our DFT code: both charges' relaxations, the points of both curves, and the searches for lower electronic states (215 atoms): 2,415 s on 32 vCPUs (AMD EPYC 9755).", "r²SCAN relaxation of the perfect supercell, and band edges in the primitive cell, in our DFT code (216 atoms): 112 s on 32 vCPUs (Intel Xeon)."]}